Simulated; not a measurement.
{"title": "H₂O forming from OH and a neighbouring OH, on bare monoclinic HfO₂(001) (after 2 HBr)", "sort": "an anion's removal by a neighbour's proton", "process": "chemical etching, by neutral molecules or atoms in a vacuum, with no ions, light or solvent", "equation": "*OH + *OH → *O + H₂O(g)", "notation": "A star marks an atom that is bound to the rest of the solid, a dot a dangling bond, and (g) one molecule or atom in the gas.", "surface": "bare monoclinic HfO₂(001). The surface had already been through *Hf + *O + HBr(g) → *Hf–Br + *O–H. Then came *Hf + *O + HBr(g) → *Hf–Br + *O–H. Each earlier step gave the lowest such product that a search found, whatever its barrier. Their halogens were then tried in other places nearby, which gave no form over 0.1 eV lower.", "series": [{"series": "An anion takes a neighbour's proton and leaves (the earlier steps: 2 × HBr)", "what_changes": "the surface and its site", "here": "bare monoclinic HfO₂(001); OH"}], "method": {"slab": "The slab was cut from the bulk crystal, with 4 trilayers, of which the lowest is held. Its back is bare and relaxed. For this record DFT relaxed all but the 24 held atoms of the slab's 100 (Hf₃₂H₂O₆₄Br₂), in a periodic cell of 10.18 by 10.37 Å at 90° (1.06 nm²) that is 25 Å high.", "dft": "Plane-wave PAW DFT, with a cutoff of 540 eV (around which the plane waves fade out), the Γ point alone, Gaussian smearing of 0.01 eV and a dipole correction. Each gas is one molecule in a box, at the same cutoff. Structures were converged on r²SCAN+rVV10's own forces, to 0.03 eV/Å unless a doubt says otherwise, by our optimiser, in which a learned potential only chooses the next point. Each energy is then a single point with a search for lower electronic states, magnetic ones included. The values in HSE06-D3(BJ), rev-vdW-DF2, RPBE and ωB97M-V are such single points on r²SCAN+rVV10's structures, and not those methods' own minima or saddles. RPBE has no dispersion term, so can put a state that dispersion binds, as it does a large adsorbed molecule, far too high.", "search": "Paths were searched with the potential PET-MAD (PET-MAD-S 1.6, learned from r²SCAN without spin), with D3(BJ) added. From 2 choices of reacting atoms it relaxed 110 poses with the bonds half made, tried to climb from 3 of them to saddles, and drove the bonds from 10 other starts, and found 12 paths, repeats included. 5 of the lowest paths were then tried in DFT. The record gives the lowest, preferring those without side reactions. Each saddle has a negative curvature in DFT, and was followed down on both sides. A lower path, or another reaction altogether, may exist. Beside those counts, a second search from 22 new starts, with another learned potential, offered DFT two further paths. The path that is given came from it. The lowest product was also sought by a second search, from new starts.", "zero_point_terms": "They are harmonic, from the vibrations of 13 atoms at and around the reacting bonds, with all the others held.", "warnings": "The optimiser's points go through the program's interface for dynamics, which can warn of a trajectory's energy whenever the search jumps to an unrelated structure. A real change of electronic state at a given structure shows against its single point, and is then listed as a doubt."}, "known_errors": ["This sort of step hasn't been checked against measurements. Where 17 saddles from the same search were set against experiments, mostly for small molecules on silicon and metals, r²SCAN+rVV10's energy from the gas was off by 0.38 eV on average (70% of their mean size), and too low in 16.", "In a random 44 steps with a whole barrier, a harder search from another seed moved that by a mean 0.04 eV (3%), and lowered no highest saddle by over 0.05 eV, but in two it found only a barrier 0.3 or 0.5 eV (5 or 48%) higher. Of eight with a partial or stray path, it lowered one by 1.05 eV (75% of those barriers' mean). Of 11 with no barrier, it gave a saddle in one. ", "Energies are electronic ones, extrapolated to no smearing, with no zero-point, thermal or entropy terms and no spin–orbit coupling. They hold for this slab and coverage, and the slab's size wasn't varied for this case.", "A surface that earlier steps prepared may not be in its lowest form. "], "reacting_bonds": {"mechanism_searched": "A proton moves from OH to OH, which leaves as H₂O.", "site_and_mechanism": "directly", "bonds_to_form": ["O89–H100"], "bonds_to_break": ["O91–H100"], "bonds_free_to_break_or_stay": ["O89–Hf81", "O89–Hf86"]}, "outcome": "One saddle was found on the path. The step's largest rise is from the surface before the step to the products apart. The path's end is barely a minimum, and would hardly last.", "values": [{"quantity": "barrier", "definition": "The energy of the saddle less that of the surface before the step.", "eV": {"r²SCAN+rVV10": 1.39, "HSE06-D3(BJ)": 1.4, "rev-vdW-DF2": 1.28, "RPBE": 1.22, "ωB97M-V": 1.5}, "agreement": "The slab's 4 methods with dispersion span 0.22 eV, or 16% of r²SCAN+rVV10's value.", "zero_point_term_to_add_eV": {"r²SCAN+rVV10": -0.08}}, {"quantity": "reverse barrier", "definition": "The energy of the saddle less that of the path's end.", "eV": {"r²SCAN+rVV10": 0.0, "HSE06-D3(BJ)": 0.01, "rev-vdW-DF2": 0.01, "RPBE": 0.02, "ωB97M-V": 0.02}, "agreement": "The slab's 4 methods with dispersion span 0.02 eV.", "zero_point_term_to_add_eV": {"r²SCAN+rVV10": -0.05}}, {"quantity": "largest rise", "definition": "Each method's own largest rise from one state to a later one, between the reactants and the products, among the states that it calculated. In r²SCAN+rVV10 it's from the surface before the step to the products apart.", "eV": {"r²SCAN+rVV10": 1.9, "HSE06-D3(BJ)": 1.81, "rev-vdW-DF2": 1.66, "RPBE": 1.22, "ωB97M-V": 1.93}, "agreement": "The slab's 4 methods with dispersion span 0.27 eV, or 14% of r²SCAN+rVV10's value.", "zero_point_term_to_add_eV": {"r²SCAN+rVV10": -0.1}}, {"quantity": "reaction energy", "definition": "The energy of the products apart less that of the surface before the step. It's negative where the step releases energy. The surface after was relaxed from this path's end, and may not be in its lowest form.", "eV": {"r²SCAN+rVV10": 1.9, "HSE06-D3(BJ)": 1.81, "rev-vdW-DF2": 1.66, "RPBE": 1.06, "ωB97M-V": 1.93}, "agreement": "The slab's 4 methods with dispersion agree on the sign, and span 0.27 eV, or 14% of r²SCAN+rVV10's value. RPBE, without dispersion, has the same sign as r²SCAN+rVV10.", "zero_point_term_to_add_eV": {"r²SCAN+rVV10": -0.1}}, {"quantity": "reaction energy before anything leaves", "definition": "The energy of the path's end less that of the surface before the step.", "eV": {"r²SCAN+rVV10": 1.38, "HSE06-D3(BJ)": 1.4, "rev-vdW-DF2": 1.28, "RPBE": 1.2, "ωB97M-V": 1.48}, "agreement": "The slab's 4 methods with dispersion agree on the sign, and span 0.20 eV, or 14% of r²SCAN+rVV10's value. RPBE, without dispersion, has the same sign as r²SCAN+rVV10.", "zero_point_term_to_add_eV": {"r²SCAN+rVV10": -0.03}}, {"quantity": "desorption energy of what leaves", "definition": "The energy of the products apart less that of the path's end. It includes the surface's relaxation afterwards, and no barrier to it was searched for.", "eV": {"r²SCAN+rVV10": 0.52, "HSE06-D3(BJ)": 0.41, "rev-vdW-DF2": 0.39, "RPBE": -0.15, "ωB97M-V": 0.44}, "agreement": "The slab's 4 methods with dispersion agree on the sign, and span 0.13 eV, or 25% of r²SCAN+rVV10's value. RPBE, without dispersion, has the opposite sign to r²SCAN+rVV10.", "zero_point_term_to_add_eV": {"r²SCAN+rVV10": -0.07}}], "rate_constants": {"about": "log₁₀ of rates in s⁻¹ over one saddle at one site, by harmonic transition-state theory. Each takes its method's energies, and r²SCAN+rVV10's quantum vibrations of the atoms that the zero-point terms cover, with those under 50 cm⁻¹ raised to that. The spread is that of the methods with dispersion. It isn't the whole error, since tunnelling, other paths, anharmonic motion and the other atoms' entropy are left out. None is given where a barrier is too low for the theory, or from a molecule that the method binds by under 3kT. They haven't been checked against measurements, and aren't rates of growth or etching.", "tables": [{"of": "From the surface before the step over the saddle. The products lie above this saddle, so the whole step can be far slower.", "rates": [{"celsius": 25, "log10_per_second": {"r²SCAN+rVV10": -9.4, "HSE06-D3(BJ)": -9.7, "rev-vdW-DF2": -7.6, "RPBE": -6.7, "ωB97M-V": -11.4}, "spread_in_decades": 3.8}, {"celsius": 250, "log10_per_second": {"r²SCAN+rVV10": 0.2, "HSE06-D3(BJ)": 0.0, "rev-vdW-DF2": 1.2, "RPBE": 1.8, "ωB97M-V": -0.9}, "spread_in_decades": 2.1}, {"celsius": 600, "log10_per_second": {"r²SCAN+rVV10": 5.3, "HSE06-D3(BJ)": 5.2, "rev-vdW-DF2": 5.9, "RPBE": 6.2, "ωB97M-V": 4.6}, "spread_in_decades": 1.3}]}]}, "notes": ["A separate search over sites and conformers found no product of this equation alone that lies more than 0.05 eV below this path's."], "states": {"about": "All of these are r²SCAN+rVV10's, unless a key names another method. An atom's number is its place in the cell, and a bonded neighbour is any atom within about 1.3 times the sum of the covalent radii, which at a saddle can be a mere contact. Energies count from the surface before the step, with any arriving gas far away. An imaginary wavenumber is from DFT's curvature along a direction that the optimiser's model gave, so its size is a lower limit. Stiff vibrations are the harmonic ones above 1300 cm⁻¹, of the atoms around the reacting bonds alone. A slab's gap and edges are those of the whole thin slab at its k-points, surface states and underside included, so they aren't the material's own. Where a molecule has no bound empty level, its LUMO is a state of its box. The dipole is the whole cell's, and is positive where its positive end is on top.", "in_order": [{"state": "the surface before the step", "is": "a minimum", "energy_eV": 0.0, "lengths_Å": {"O89–H100": 3.5, "O91–H100": 0.99, "O89–Hf81": 2.14, "O89–Hf86": 2.11}, "stiff_vibrations_per_cm": [3198, 3822], "bonded_neighbours_Å": {"Hf81": "O93 2.01, O79 2.07, O89 2.14, O69 2.16, O73 2.17, O65 2.26, Br97 2.90", "Hf86": "O94 1.91, O78 2.04, O89 2.11, O73 2.22, O70 2.25, Br99 2.65", "O89": "H98 0.96, Hf86 2.11, Hf81 2.14", "O91": "H100 0.99, Hf83 2.05, Hf88 2.18", "H100": "O91 0.99"}, "bader_charges_e": {"Hf81": 2.69, "Hf86": 2.62, "O89": -1.3, "O91": -1.35, "H100": 0.62}, "gap_eV": {"r²SCAN+rVV10": 3.9, "HSE06-D3(BJ)": 4.78}, "band_edges_from_the_vacuum_eV": {"r²SCAN+rVV10": {"highest_filled": -7.43, "lowest_empty": -3.54}, "HSE06-D3(BJ)": {"highest_filled": -7.97, "lowest_empty": -3.19}}, "dipole_e_Å": -0.23, "angles_deg": {"Hf86–O89–Hf81": 109}}, {"state": "the path's start", "is": "a minimum", "energy_eV": 0.0, "lengths_Å": {"O89–H100": 3.5, "O91–H100": 0.99, "O89–Hf81": 2.14, "O89–Hf86": 2.11}}, {"state": "the saddle", "is": "a saddle", "energy_eV": 1.39, "lengths_Å": {"O89–H100": 1.12, "O91–H100": 1.34, "O89–Hf81": 3.64, "O89–Hf86": 2.19}, "angles_deg": {"O91–H100–O89": 166, "Hf81–O89–H100": 141, "Hf86–O89–H100": 104}, "imaginary_wavenumber_per_cm": 171, "stiff_vibrations_per_cm": [1617, 3771], "bonded_neighbours_Å": {"Hf81": "O93 1.97, O79 2.01, O73 2.08, O69 2.13, O65 2.19, Br97 2.71", "Hf86": "O94 1.91, O78 1.98, O73 2.15, O89 2.19, O70 2.30, Br99 2.75", "O89": "H98 0.97, H100 1.12, Hf86 2.19", "O91": "Hf83 2.01, Hf88 2.08", "H100": "O89 1.12"}, "bader_charges_e": {"Hf81": 2.65, "Hf86": 2.62, "O89": -1.27, "O91": -1.32, "H100": 0.64}, "gap_eV": {"r²SCAN+rVV10": 3.4, "HSE06-D3(BJ)": 4.3}, "dipole_e_Å": -0.18, "other_bonds_since_the_reactants": "Hf84–Br99 formed"}, {"state": "the path's end", "is": "a minimum", "energy_eV": 1.38, "lengths_Å": {"O89–H100": 1.06, "O91–H100": 1.46, "O89–Hf81": 3.61, "O89–Hf86": 2.22}, "stiff_vibrations_per_cm": [1634, 2033, 3762], "bonded_neighbours_Å": {"Hf81": "O93 1.98, O79 2.01, O73 2.08, O69 2.14, O65 2.19, Br97 2.71", "Hf86": "O94 1.90, O78 1.98, O73 2.14, O89 2.22, O70 2.30, Br99 2.74", "O89": "H98 0.97, H100 1.06, Hf86 2.22", "O91": "Hf83 2.00, Hf88 2.07", "H100": "O89 1.06"}, "bader_charges_e": {"Hf81": 2.65, "Hf86": 2.62, "O89": -1.27, "O91": -1.32, "H100": 0.65}, "gap_eV": {"r²SCAN+rVV10": 3.43, "HSE06-D3(BJ)": 4.33}, "dipole_e_Å": -0.16, "other_bonds_since_the_reactants": "Hf84–Br99 formed"}, {"state": "the surface after the step", "is": "a minimum", "bonded_neighbours_Å": {"Hf81": "O93 1.97, O79 1.99, O73 2.11, O69 2.13, O65 2.23, Br97 2.72", "Hf86": "O94 1.91, O78 1.96, O73 2.11, O70 2.18, Br99 2.54", "O91": "Hf83 1.94, Hf88 1.97"}, "bader_charges_e": {"Hf81": 2.65, "Hf86": 2.57, "O91": -1.26}, "gap_eV": {"r²SCAN+rVV10": 3.97, "HSE06-D3(BJ)": 4.87}, "band_edges_from_the_vacuum_eV": {"r²SCAN+rVV10": {"highest_filled": -7.75, "lowest_empty": -3.77}, "HSE06-D3(BJ)": {"highest_filled": -8.29, "lowest_empty": -3.42}}, "dipole_e_Å": -0.36}, {"state": "the leaving gas", "is": "a molecule of H₂O", "lengths_Å": {"O89–H100": 0.96}, "stiff_vibrations_per_cm": [1642, 3811, 3914], "bonded_neighbours_Å": {"O89": "H98 0.96, H100 0.96", "H100": "O89 0.96"}, "bader_charges_e": {"O89": -1.14, "H100": 0.57}, "homo_lumo_gap_eV": {"r²SCAN+rVV10": 7.22, "HSE06-D3(BJ)": 7.97}}]}, "structures": {"about": "Positions in Å of the reacting groups and the atoms that hold them, with the vacuum along +z. The minima and saddles are r²SCAN+rVV10's. The slab is periodic in its plane, so two bonded atoms may be printed a cell apart.", "the path's start": "O65 0.93 3.63 13.07; O69 2.92 1.32 13.32; O70 2.71 6.49 13.38; O73 3.30 3.98 13.76; O78 5.08 6.74 14.33; O79 0.26 1.55 14.29; Hf81 1.98 2.60 14.79; Hf83 7.04 2.56 14.69; Hf86 3.64 5.61 15.22; Hf88 -1.53 5.55 15.08; O89 3.08 3.81 16.17; O91 7.03 4.28 15.81; O93 2.73 1.12 15.91; O94 2.38 6.82 15.98; Br97 0.11 4.00 16.50; H98 3.02 3.74 17.12; Br99 5.01 5.87 17.48; H100 6.46 4.65 16.53", "the saddle": "O65 0.93 3.56 12.96; O69 2.91 1.33 13.31; O70 2.75 6.53 13.37; O73 3.21 4.02 14.03; O78 5.11 6.76 14.27; O79 0.24 1.47 14.20; Hf81 1.86 2.57 14.68; Hf83 7.07 2.60 14.70; Hf86 3.77 5.69 15.26; Hf88 -1.58 5.53 15.12; O89 4.72 4.06 16.38; O91 7.08 4.28 15.80; O93 2.81 1.38 15.94; O94 2.34 6.73 15.98; Br97 0.45 4.08 16.44; H98 4.60 4.13 17.33; Br99 5.10 6.91 17.33; H100 5.81 4.25 16.24", "the path's end": "O65 0.94 3.56 12.96; O69 2.92 1.33 13.31; O70 2.75 6.52 13.37; O73 3.21 4.02 14.04; O78 5.10 6.76 14.27; O79 0.25 1.47 14.20; Hf81 1.86 2.57 14.69; Hf83 7.07 2.61 14.70; Hf86 3.76 5.69 15.26; Hf88 -1.60 5.52 15.12; O89 4.67 4.04 16.43; O91 7.07 4.28 15.80; O93 2.81 1.37 15.94; O94 2.34 6.73 15.97; Br97 0.45 4.09 16.44; H98 4.53 4.13 17.38; Br99 5.10 6.88 17.33; H100 5.70 4.21 16.30"}, "run_times": ["search for the lowest product with the learned potential PET-MAD and D3(BJ), 3 runs (98 to 100 atoms): 301 to 446 s each on 16 vCPUs (AMD EPYC).", "r²SCAN+rVV10 relaxation, with the learned potential PET-MAD choosing the steps, 9 runs (96 to 100 atoms): 44 to 182 s each on 16 vCPUs (AMD EPYC, Intel Xeon).", "r²SCAN+rVV10 single point, with a search for lower electronic states, 13 runs (96 to 100 atoms): 71 to 290 s each on 16 vCPUs (AMD EPYC, Intel Xeon).", "r²SCAN+rVV10 relaxation of a molecule in the DFT code, with the learned potential PET-MAD choosing the steps, 2 runs (2 to 3 atoms): 13 to 49 s each on 8 vCPUs (AMD EPYC, Intel Xeon).", "r²SCAN+rVV10 single point of a molecule in the DFT code, with a search for lower electronic states, 2 runs (2 to 3 atoms): 16 to 37 s each on 8 vCPUs (AMD EPYC, Intel Xeon).", "relaxations with the learned potential PET-MAD and D3(BJ), 3 runs (97 to 100 atoms): 335 to 579 s each on 8 vCPUs (AMD EPYC).", "search for the step's paths with the learned potential PET-MAD and D3(BJ) (100 atoms): 3,760 s on 16 vCPUs (AMD EPYC).", "starts for a second search with the learned potential PET-MAD and D3(BJ) (100 atoms): 601 s on 8 vCPUs (AMD EPYC).", "searches for saddles and their ends with a learned potential, and not DFT (100 atoms): 24 s on one shared H100.", "single points on a second search's paths with the learned potential PET-MAD and D3(BJ) (100 atoms): 113 s on 4 vCPUs (AMD EPYC).", "r²SCAN+rVV10 search for saddles and their ends in the DFT code, with the learned potential PET-MAD choosing the steps (100 atoms): 1,578 s on 16 vCPUs (Intel Xeon).", "first guesses at the step's saddles with the learned potential PET-MAD and D3(BJ) (100 atoms): 553 s on 16 vCPUs (AMD EPYC).", "relaxations with a learned potential, and not DFT (97 atoms): 9 s on one shared H100.", "checks of the proposed structures with the learned potential PET-MAD and D3(BJ) (100 atoms): 54 s on 8 vCPUs (AMD EPYC).", "rev-vdW-DF2 single point of a molecule in the DFT code, with a search for lower electronic states (3 atoms): 20 s on 8 vCPUs (AMD EPYC 9755).", "RPBE single point of a molecule in the DFT code, with a search for lower electronic states (3 atoms): 22 s on 8 vCPUs (Intel Xeon).", "HSE06-D3(BJ) single point of a molecule in the DFT code, with a search for lower electronic states (3 atoms): 39 s on 8 vCPUs (Intel Xeon).", "ωB97M-V single point of a molecule in the DFT code, with a search for lower electronic states (3 atoms): 31 s on 8 vCPUs (AMD EPYC).", "rev-vdW-DF2 single point, with a search for lower electronic states (100 atoms): 50 s on 16 vCPUs (AMD EPYC).", "RPBE single point, with a search for lower electronic states (100 atoms): 41 s on 16 vCPUs (Intel Xeon).", "HSE06-D3(BJ) single point, with a search for lower electronic states (100 atoms): 608 s on 16 vCPUs (Intel Xeon).", "ωB97M-V single point, with a search for lower electronic states (100 atoms): 1,673 s on 16 vCPUs (AMD EPYC).", "rev-vdW-DF2 single points on 3 structures in the DFT code, with a search for lower electronic states (100 atoms): 137 s on 16 vCPUs (AMD EPYC).", "RPBE single points on 3 structures in the DFT code, with a search for lower electronic states (100 atoms): 141 s on 16 vCPUs (AMD EPYC).", "HSE06-D3(BJ) single points on 3 structures in the DFT code, with a search for lower electronic states (100 atoms): 1,221 s on 16 vCPUs (AMD EPYC).", "ωB97M-V single points on 3 structures in the DFT code, with a search for lower electronic states (100 atoms): 4,331 s on 16 vCPUs (Intel Xeon).", "r²SCAN+rVV10 force constants by finite differences in the DFT code, 4 runs (97 to 100 atoms): 463 to 932 s each on 16 vCPUs (AMD EPYC, Intel Xeon).", "r²SCAN+rVV10 force constants by finite differences in the DFT code (3 atoms): 119 s on 8 vCPUs (Intel Xeon)."]}